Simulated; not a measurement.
{"formula": "Cs3Ag2CaCl9", "space_group": "P-3m1", "property": "Bader charges", "method": {"name": "r²SCAN+rVV10, with Bader's analysis of the density", "program": "our DFT code", "known_error": "In our tests on over 100 crystals, our DFT code's and VASP's mean charges of an element differed by 0.01 e in the median, and by about 0.3 e at most, in perchlorates, where our DFT code's match a calculation with all the electrons."}, "notes": ["Sites are numbered by element in the order of the structure's list, and are given only where an element's atoms differ by 0.05 e or more.", "A Bader charge is not an oxidation state: in a salt it's usually smaller, and in an alloy it also counts how the atoms share the space.", "Our own script averages the atoms' charges, and gives any maximum of the density on a bond between two like atoms of a non-metal or metalloid to those atoms.", "Electrons between the atoms, as in an electride, count as an atom's unless the density has a maximum there."], "caution": "The crystal's structure or ground state is in some doubt; see the notes after the results.", "structure": {"cell": {"a": 7.335, "c": 9.027}, "sites": [["Cs", "1a", 0, 0, 0], ["Cs", "2d", "1/3", "2/3", 0.3348], ["Ag", "2d", "1/3", "2/3", 0.8441], ["Ca", "1b", 0, 0, 0.5], ["Cl", "3e", 0.5, 0, 0], ["Cl", "6i", 0.1701, 0.8299, 0.6748]], "relaxed_in": "r²SCAN+rVV10", "starting_structure": "a calculated one from the Alexandria database"}, "values": {"mean_charges_e": {"Cs": 0.88, "Ag": 0.85, "Ca": 1.57, "Cl": -0.66}, "charges_of_unlike_sites_e": {"Cl1": -0.54, "Cl2": -0.71}, "mean_basin_volumes_Å3": {"Cs": 36.3, "Ag": 15.8, "Ca": 12.6, "Cl": 29.7}}, "ground_state": {"method": "r²SCAN+rVV10", "program": "our DFT code", "energy_above_hull_meV_per_atom": 40, "magnetic_order": "none"}, "notes_on_the_results": {"notes": ["The remaining notes are on the crystal's structure and ground state.", "The ground state's Fermi level lies about 0.2 eV below a gap of about 4.1 eV, with 2 holes between them for every 15 atoms.", "By the formula's charges, there are holes on its Ag or its anions, which r²SCAN+rVV10 may spread too far. So the real crystal may have moments or a gap, as most other salts with such holes do in our calculations."]}, "run_times": {"this_property": ["Our DFT code, r²SCAN+rVV10 single point with Bader charges (15 atoms, 288 k-points): 15 s on 16 vCPUs (AMD EPYC)."]}}